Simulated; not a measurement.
{"formula": "YAgZn4", "space_group": "P6/mmm", "property": "plasma frequency and Fermi velocity", "method": {"name": "r²SCAN", "program": "The DFT code and BoltzTraP2 26.3.1", "known_error": "In our tests on 28 metals, its plasma frequencies missed the measured ones by 13% in the median and were mostly too high, most of all in the magnets Fe and FeSn, at 1.7 and 2.6 times the measured."}, "notes": ["BoltzTraP2 interpolated the bands from 384 irreducible k-points. The sums over the Fermi surface are at 300 K, without spin–orbit coupling. The plasma frequency is Drude's, unscreened. All electrons are taken to have one mean free path λ, which isn't calculated. Correlations that make electrons heavier are left out."], "structure": {"cell": {"a": 4.321, "c": 6.511}, "sites": [["Y", "1a", 0, 0, 0], ["Ag", "1b", 0, 0, 0.5], ["Zn", "4h", "1/3", "2/3", 0.2856]], "relaxed_in": "r²SCAN", "starting_structure": "a calculated one from the Alexandria database"}, "values": {"plasma_frequency_eV": 5.87, "rms_fermi_velocity_1e5_m_per_s": 7.43, "resistivity_times_mean_free_path_1e-16_ohm_m2": 11.1, "lowest_plasma_frequency_eV": 5.5, "highest_plasma_frequency_eV": 6.05, "resistivity_times_mean_free_path_along_best_axis_1e-16_ohm_m2": 10.7, "resistivity_times_mean_free_path_along_worst_axis_1e-16_ohm_m2": 12.1}, "ground_state": {"method": "r²SCAN", "program": "dft", "energy_above_hull_meV_per_atom": 46, "magnetic_order": "none"}, "notes_on_the_results": {"notes": ["The plasma frequency is 6.05 eV in the ab plane and 5.50 along c, with a root mean square of 5.87. On their own k-mesh, these sums have 0.42 states per eV and atom at the Fermi level.", "The resistivity times λ is 10.7 × 10⁻¹⁶ Ω m² in the ab plane and 12.1 along c, with a harmonic mean of 11.1."]}, "run_times": {"this_property": ["r²SCAN single point with band energies, 4 runs (6 atoms, 486 k-points): from 7 s (bands at 64 k-points) to 19 s (bands at 320 k-points) on 4 vCPUs (AMD EPYC), summing to 47 s.", "r²SCAN single point with band energies (6 atoms, 486 k-points, bands at 384 k-points): 4 s on 16 vCPUs (AMD EPYC).", "BoltzTraP2, band interpolation and Boltzmann transport, 3 runs (6 atoms): from 14 s (6 bands, 162 irreducible k-points) to 16 s (6 bands, 384 irreducible k-points) on 4 vCPUs (AMD EPYC), summing to 45 s.", "Together these used 7.2 vCPU-minutes."]}}